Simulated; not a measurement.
{"formula": "Ca3Zn4Sn2", "space_group": "C2/m", "property": "orbital make-up of the electronic states", "method": {"name": "r²SCAN, with Löwdin's projections of the states", "program": "our DFT code", "known_error": "In our tests on 61 crystals, our DFT code and VASP agreed within 0.05 eV on a centre and 1 point on a share nine times in ten, but another choice of orbitals often changes a share by 10 to 60% of itself, and typically moves a centre by 0.1 eV, or by 0.3 for an early metal's d and 0.7 for a metal's p."}, "notes": ["Our DFT code projects the states on free atoms' orbitals, made orthogonal by Löwdin's method, and our own script averages over energy, so counts and shares are approximate.", "A shell's centre is the mean energy of the middle 80% of its filled states, over all its element's atoms, and its marks are the means around their 10% and 90% points. Its count includes its share of the bonds, so a formally empty shell has one too.", "In our tests against measurement (in arXiv:1505.05245 and arXiv:2007.11150), r²SCAN put the d states of Zn and Cd 1.6 to 3.2 eV too high.", "Energies are from the Fermi level, and states are counted down to −17 eV. A shell may have gaps between its marks, so its centre is a mean and needn't be a level. Weight in a distant band can pull a mark far out, and the centre too.", "Densities of states are of both spins, and are converged to about 5%, except beside narrow peaks and in dips. Those at the Fermi level are averaged over about 0.1 eV, so beside a steep edge they take in its tail.", "The empty d shell of Ca is projected on for the shares, and not for the counts.", "The d shell of Ca is wide enough to take in part of the neighbours' states, so its weight at the Fermi level can be too high.", "These states are calculated without spin–orbit coupling, which would split Sn 5p."], "caution": "Some of these results are doubtful; see the notes after them.", "structure": {"cell": {"a": 10.983, "b": 4.55, "c": 8.903, "beta": 110.42}, "sites": [["Ca", "2a", 0, 0, 0], ["Ca", "4i", 0.3336, 0, 0.33], ["Zn", "4i", 0.0605, 0, 0.4052], ["Zn", "4i", 0.2816, 0, 0.9611], ["Sn", "4i", 0.39, 0, 0.7261]], "relaxed_in": "r²SCAN", "starting_structure": "a calculated one from the Alexandria database"}, "values": {"filled_shells": {"Zn 3d": {"electrons_per_atom": 10.0, "centre_eV": -7.55, "lower_mark_eV": -7.9, "upper_mark_eV": -7.2}, "Sn 5s": {"electrons_per_atom": 1.7, "centre_eV": -7.58, "lower_mark_eV": -8.9, "upper_mark_eV": -3.8}, "Sn 5p": {"electrons_per_atom": 4.3, "centre_eV": -2.24, "lower_mark_eV": -5.1, "upper_mark_eV": -0.8}}, "states_at_the_fermi_level_per_eV_per_atom": 0.3, "mean_states_per_eV_per_atom_in_ranges_from_the_fermi_level": {"−1.5 to 0 eV": 0.41, "−0.3 to 0 eV": 0.27, "0 to 0.3 eV": 0.29, "0 to 1.5 eV": 0.4}, "shares_at_the_fermi_level_percent": {"Ca 3d": 42, "Sn 5p": 13, "Sn 5s": 1, "Zn 3d": 1, "the rest": 44}, "states_at_the_fermi_level_per_eV_per_atom_of_its_element": {"Ca 3d": 0.38, "Zn 3d": 0.004, "Sn 5s": 0.009, "Sn 5p": 0.18}}, "ground_state": {"method": "r²SCAN", "program": "our DFT code", "energy_above_hull_meV_per_atom": 27, "magnetic_order": "none"}, "notes_on_the_results": {"notes": ["Within 1.5 eV of the Fermi level the density of states, per eV and atom and averaged over about 0.1 eV, is highest (0.69) at −1.45 eV. It stays above half of that from −2.53 to −0.68 eV, which reaches beyond those 1.5 eV. Within 1.5 eV of the Fermi level it is lowest (0.26) at −0.20 eV.", "The rest of the states lies in shells that aren't named, such as most elements' outer s, or in no orbital, as between the atoms. At the Fermi level it is so large that the named shells are a poor description. Most metals' empty p shells aren't projected on, so their neighbours' counts and shares take in part of that weight."]}, "run_times": {"this_property": ["Our DFT code, r²SCAN single point with density of states, 2 runs (9 atoms, 405 k-points, 2,048-point k-mesh for the density of states): 45 to 53 s each on 16 vCPUs (AMD EPYC).", "Of these, the runs added for the analysis of the shells (methods run: r²SCAN) used 14 vCPU-minutes.", "Of these, the runs added for the analysis of the Fermi level (methods run: r²SCAN) used 12 vCPU-minutes.", "A calculation may also rest on runs that weren't added for it."]}}